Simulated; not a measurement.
{"film": "amorphous SiO₂", "guest": "Mo", "charge": "+1", "method": "Plane-wave PAW DFT in our DFT code, at Γ, in fixed periodic cells with one added atom of the guest. Many starts were proposed by a learned potential, and r²SCAN found every structure here, with a cutoff of 330 eV, coarse grids and a held total spin. Energies are single points at those structures, with a free spin and the program's search for lower electronic states, in r²SCAN, r²SCAN+rVV10 and PBEsol at 570 eV, and in HSE06 and DD-PBE0 at 510 eV. (The cutoffs are smooth, and the program's warnings quote their upper ends, 10% higher.) Another method may prefer another site, spin or path than r²SCAN's. DD-PBE0 is PBE0 with 1/ε∞ of exact exchange, here 0.47. A full shell with a wide gap was tested for a magnetic state only in r²SCAN. There is no spin–orbit coupling, and no thermal or zero-point term. A cell's highest filled and lowest empty Kohn–Sham levels are given where they lie at the guest, shifted for its images, which can put them outside the gap.", "cells": "The film is modelled by 6 periodic cells, with no surface, which were chosen from 12 for a low energy, a wide gap and few dangling bonds. First the learned potential PET-MAD-S 1.6 quenched them from the melt at a median rate of about 80 K/ps, with springs to keep hot anions from pairing. r²SCAN, in an earlier build of our DFT code, then aged each by keeping whichever of over 100 local disturbances lowered it, and r²SCAN+rVV10 relaxed it to zero stress. This record uses 4 of them.", "check_against_measurements": "This missed its check. In SiO₂, r²SCAN's barriers of Na⁺ and Cu⁺ are 32% and 19% under those from transit times in thermal oxide: 0.66 eV (Stagg, Appl. Phys. Lett., 1977) and 0.93 ± 0.2 eV (Shacham-Diamand et al., J. Electrochem. Soc., 1993, where the charge is our assumption). Ag⁺'s and Cs⁺'s are 56% and 35% under measurements that may include an ion's injection or its release from a trap.", "known_errors": "Cells' barriers scatter by a median 21% of their mean. A missed chain leaves a barrier too high, and a missed site too low. Searched twice as hard from another seed, 11 barriers under 2.8 eV moved by a mean of 7% (37% at worst). Higher ones are usually too high: 11 moved by a mean of 12% (39% at worst), mostly downwards. The RPA, at r²SCAN's structures, differed from 113 full shells' barriers by a mean of 4%, and VASP's r²SCAN from 14 barriers by 1%. In cells four times as large, 9 barriers at charge +1 moved by a mean of 1.4%, and 3 other saddles weren't found again. Real films have rarer and deeper traps, and other defects, than a few small cells do.", "film_alone": {"atoms_in_a_cell": {"O": 72, "Si": 36}, "density_g_per_cm3": 2.24, "r²SCAN_permittivity_at_Γ_as_a_median_of_three_cells": {"static": 3.82, "optical": 2.14}, "gap_at_Γ_eV": {"r²SCAN": 6.39, "r²SCAN+rVV10": 6.27, "PBEsol": 5.66, "HSE06": 7.5, "DD-PBE0": 10.58}}, "definitions": "A cell's barrier is the highest top on the lowest chain of hops found that takes the guest from its lowest site to a site at least 10 Å away, and counts from the lowest site. The search, in r²SCAN, pulled the guest from the low sites in many directions, ran elastic bands between some of them, converged the saddles that mattered, and relaxed to both sides of each. The other methods were run only at the first site and r²SCAN's one or two highest tops, so they can miss their own highest. It's that atom's own barrier, with no field and no other defect. The charge is the whole cell's, and the barrier has no correction for its images. The film's strain energy is that of its atoms as they stand, with the guest taken away, over the untouched film. Its lasting change compares the last site with the first, each emptied and relaxed. Two of the film's atoms count as bonded up to 0.33 Å over their covalent radii's sum, unless both are Si, Ge, B or P and they share two or more N, O or C neighbours. A bond is listed as broken or made only if their distance also changes by over 0.5 Å, and a metal's contacts with metals, Si or Ge aren't listed.", "this_charge's_mean_energy_over_the_stablest_at_mid-gap_eV": {"r²SCAN": 0.0, "HSE06": 0.0}, "mean_barrier_eV": {"r²SCAN": 1.16, "r²SCAN+rVV10": 1.17, "PBEsol": 1.15, "HSE06": 1.09, "DD-PBE0": 0.98}, "methods_spread_percent_of_r²SCAN's": 16, "methods_agree_on_the_cells'_order": true, "rates": {"about": "log₁₀ of the rate a second of such a move, from each method's mean barrier, with an assumed prefactor of 10¹³ a second, no field, and the film and the charge unchanged. An error of 0.2 eV is 1.5 powers of ten at 400 °C.", "100 °C": {"r²SCAN": -2.7, "r²SCAN+rVV10": -2.8, "PBEsol": -2.5, "HSE06": -1.7, "DD-PBE0": -0.2, "r²SCAN's_slowest_and_fastest_cells": [-10.8, 4.6]}, "400 °C": {"r²SCAN": 4.3, "r²SCAN+rVV10": 4.2, "PBEsol": 4.4, "HSE06": 4.8, "DD-PBE0": 5.7, "r²SCAN's_slowest_and_fastest_cells": [-0.2, 8.3]}}, "by_cell": {"cell 1": {"search": "291 pulls and 5 bands met 58 sites and 16 converged saddles, in 5,220 force calls, of which the last 3,700 gained little or nothing.", "barrier_eV": {"r²SCAN": 0.62, "r²SCAN+rVV10": 0.6, "PBEsol": 0.53, "HSE06": 0.63, "DD-PBE0": 0.59}, "r²SCAN": {"lowest_site": {"film's_bonds_changed": "none", "neighbours_Å": "O 2.25, O 2.28", "guest's_Bader_charge_e": 0.89, "cell's_moment_μB": 5.0, "guest's_Hirshfeld_moment_μB": 4.49, "highest_filled_level": {"over_the_film's_valence_edge_eV": 1.94, "share_on_the_guest": 0.78}, "film's_strain_energy_eV": 0.45, "atoms_within_3.6_Å_of_the_guest_xyz": "O 1.13 -0.02 1.95; O -1.20 0.00 -1.94; O -1.42 2.42 -1.30; Si -1.48 -1.57 -2.37; O -0.57 -1.99 2.48; O 1.05 3.03 -0.54; Si -1.31 1.52 -2.64; Si 0.46 -1.00 3.18; O -0.80 3.02 1.28; O 0.01 -2.12 -2.63; Si -0.53 3.33 -0.28; Si 2.75 0.36 1.96; O 3.21 0.98 0.54; O -2.09 -2.52 -1.21"}, "highest_top": {"distance_from_the_lowest_site_Å": 7.6, "film's_bonds_changed_since_then": "none", "neighbours_Å": "O 2.20, O 2.38, O 2.60", "guest's_Bader_charge_e": 0.89, "cell's_moment_μB": 5.0, "guest's_Hirshfeld_moment_μB": 4.39, "highest_filled_level": {"over_the_film's_valence_edge_eV": 2.53, "share_on_the_guest": 0.8}, "film's_strain_energy_eV": 0.58, "atoms_within_3.6_Å_of_the_guest_xyz": "O 1.70 1.29 0.53; O -0.77 -2.25 0.03; O -2.56 -0.40 -0.23; Si -2.08 -1.81 -0.86; Si 1.87 1.00 2.15; O 1.58 1.65 -2.03; O 0.41 1.22 2.79; O -1.46 -1.56 -2.34; Si 2.59 1.83 -0.77; O 0.64 -2.29 2.38; Si -0.40 -3.07 1.42; O 2.47 -0.47 2.37; O -0.42 3.16 -1.38; O -0.89 1.42 -3.17; Si 0.28 2.42 -2.65"}, "hops": [{"top_eV": 0.57, "neighbours_at_the_top_Å": "O 2.48, O 2.69", "next_site_eV": 0.08, "neighbours_there_Å": "O 2.34, O 2.35", "guest_moves_Å": 3.7, "film's_largest_move_Å": 0.2, "lesser_sites_passed": 1}, {"top_eV": 0.46, "neighbours_at_the_top_Å": "O 2.39", "next_site_eV": 0.18, "neighbours_there_Å": "O 2.40, O 2.45", "guest_moves_Å": 2.4, "film's_largest_move_Å": 0.3, "lesser_sites_passed": 1}, {"top_eV": 0.48, "neighbours_at_the_top_Å": "O 2.30, O 2.44, O 2.61", "next_site_eV": 0.4, "neighbours_there_Å": "O 2.21, O 2.22", "guest_moves_Å": 2.3, "film's_largest_move_Å": 0.5, "lesser_sites_passed": 1}, {"top_eV": 0.62, "neighbours_at_the_top_Å": "O 2.20, O 2.38, O 2.60", "next_site_eV": 0.16, "neighbours_there_Å": "O 2.25, O 2.25", "guest_moves_Å": 2.0, "film's_largest_move_Å": 0.2}, {"top_eV": 0.59, "neighbours_at_the_top_Å": "O 2.36, O 2.44, O 2.69, O 2.69", "next_site_eV": 0.53, "neighbours_there_Å": "O 2.26, O 2.28, O 2.67", "guest_moves_Å": 2.5, "film's_largest_move_Å": 0.2, "lesser_sites_passed": 1}], "film's_bonds_changed_at_the_end": "none", "lasting_change_in_the_film_eV": 0.0}}, "cell 2": {"search": "267 pulls and 10 bands met 82 sites and 19 converged saddles, in 5,954 force calls, of which the last 4,016 gained little or nothing.", "barrier_eV": {"r²SCAN": 1.77, "r²SCAN+rVV10": 1.8, "PBEsol": 1.71, "HSE06": 1.6, "DD-PBE0": 1.58}, "r²SCAN": {"lowest_site": {"film's_bonds_changed": {"broken": {"Si–O": 1}}, "neighbours_Å": "O 1.91, O 2.15, O 2.36, O 2.55, Si 2.56", "guest's_Bader_charge_e": 1.44, "cell's_moment_μB": 3.0, "guest's_Hirshfeld_moment_μB": 2.54, "highest_filled_level": {"over_the_film's_valence_edge_eV": 1.58, "share_on_the_guest": 0.67}, "lowest_empty_level": {"over_the_film's_valence_edge_eV": 3.8, "share_on_the_guest": 0.73}, "film's_strain_energy_eV": 6.23, "atoms_within_3.6_Å_of_the_guest_xyz": "O -0.86 1.69 0.26; O 1.61 0.99 -1.03; O -1.23 -1.22 1.60; O 1.97 -1.42 -0.78; Si -1.21 -1.13 -1.96; O 1.25 -1.56 2.27; Si 2.91 -0.10 -1.10; O -0.03 -2.20 -2.37; O 0.87 0.86 3.03; Si 1.17 -2.72 -1.43; Si -0.21 -2.18 2.55; O -2.44 -2.01 -1.31; Si -1.96 2.81 -0.12; Si 1.83 2.62 -1.38"}, "highest_top": {"distance_from_the_lowest_site_Å": 3.5, "film's_bonds_changed_since_then": "none", "neighbours_Å": "O 2.10, O 2.17, O 2.19, Si 2.35", "guest's_Bader_charge_e": 0.96, "cell's_moment_μB": 3.0, "guest's_Hirshfeld_moment_μB": 2.73, "highest_filled_level": {"over_the_film's_valence_edge_eV": 1.5, "share_on_the_guest": 0.47}, "lowest_empty_level": {"over_the_film's_valence_edge_eV": 3.82, "share_on_the_guest": 0.68}, "film's_strain_energy_eV": 2.97, "atoms_within_3.6_Å_of_the_guest_xyz": "O -0.69 -0.09 1.99; O 1.30 1.59 0.70; O -1.24 -1.77 -0.38; Si -0.44 -2.02 1.12; Si 0.28 2.95 0.78; O -0.35 3.14 -0.70; O 2.54 -0.38 2.02; O -0.80 2.54 1.90; Si -1.38 1.23 2.72; Si 2.56 1.22 1.76; O 0.83 -2.94 1.35; O 1.56 0.77 -2.95; O -0.16 -1.16 -3.33; O -3.43 0.95 0.00; O 1.09 -2.89 -1.84"}, "hops": [{"top_eV": 1.77, "neighbours_at_the_top_Å": "O 2.10, O 2.17, O 2.19, Si 2.35", "next_site_eV": 1.26, "neighbours_there_Å": "O 2.25, O 2.28, O 2.35, O 2.49", "guest_moves_Å": 4.5, "film's_largest_move_Å": 1.5, "lesser_sites_passed": 4}, {"top_eV": 0.72, "neighbours_at_the_top_Å": "O 2.20, O 2.23, O 2.73", "next_site_eV": 0.71, "neighbours_there_Å": "O 2.14, O 2.19, O 2.47", "guest_moves_Å": 1.8, "film's_largest_move_Å": 0.4, "lesser_sites_passed": 2}, {"top_eV": 0.88, "neighbours_at_the_top_Å": "O 2.21, O 2.28, O 2.71", "next_site_eV": 1.46, "neighbours_there_Å": "O 2.25, O 2.25, O 2.27, O 2.32", "guest_moves_Å": 1.3, "film's_largest_move_Å": 0.2}, {"top_eV": 1.49, "neighbours_at_the_top_Å": "O 2.24, O 2.24, O 2.30, O 2.66, O 2.73", "next_site_eV": 0.81, "neighbours_there_Å": "O 2.37, O 2.39, O 2.40, O 2.77", "guest_moves_Å": 2.3, "film's_largest_move_Å": 0.1, "lesser_sites_passed": 2}, {"top_eV": 1.37, "neighbours_at_the_top_Å": "O 2.28, O 2.28, O 2.34, O 2.56", "next_site_eV": 0.71, "neighbours_there_Å": "O 1.99, O 2.18, O 2.22, Si 2.52, O 2.73", "guest_moves_Å": 3.2, "film's_largest_move_Å": 1.0, "lesser_sites_passed": 2}], "film's_bonds_changed_at_the_end": {"broken": {"Si–O": 1}, "made": {"Si–O": 1}}, "lasting_change_in_the_film_eV": 0.0}}, "cell 3": {"search": "363 pulls and 14 bands met 47 sites and 18 converged saddles, in 6,173 force calls, of which the last 3,675 gained little or nothing.", "barrier_eV": {"r²SCAN": 0.7, "r²SCAN+rVV10": 0.7, "PBEsol": 0.75, "HSE06": 0.7, "DD-PBE0": 0.67}, "r²SCAN": {"lowest_site": {"film's_bonds_changed": "none", "neighbours_Å": "O 2.22, O 2.25", "guest's_Bader_charge_e": 0.88, "cell's_moment_μB": 5.0, "guest's_Hirshfeld_moment_μB": 4.53, "highest_filled_level": {"over_the_film's_valence_edge_eV": 1.64, "share_on_the_guest": 0.8}, "lowest_empty_level": {"over_the_film's_valence_edge_eV": 4.86, "share_on_the_guest": 0.45}, "film's_strain_energy_eV": 0.45, "atoms_within_3.6_Å_of_the_guest_xyz": "O 1.19 0.64 -1.76; O -1.51 -0.53 1.58; O -1.04 -2.90 0.78; Si -2.27 -1.97 1.15; O 3.05 -0.83 -0.76; Si 0.29 1.39 -2.94; Si -1.99 0.77 2.49; Si 2.84 0.34 -1.83; O -0.70 1.68 2.88; O -1.04 0.51 -3.22"}, "highest_top": {"distance_from_the_lowest_site_Å": 4.8, "film's_bonds_changed_since_then": "none", "neighbours_Å": "O 2.71, O 2.79", "guest's_Bader_charge_e": 0.92, "cell's_moment_μB": 5.0, "guest's_Hirshfeld_moment_μB": 4.57, "highest_filled_level": {"over_the_film's_valence_edge_eV": 2.07, "share_on_the_guest": 0.87}, "lowest_empty_level": {"over_the_film's_valence_edge_eV": 3.85, "share_on_the_guest": 0.49}, "film's_strain_energy_eV": 0.33, "atoms_within_3.6_Å_of_the_guest_xyz": "O 2.66 -0.13 -0.49; O -0.16 2.14 1.79; O -0.14 -0.22 2.83; O -2.05 2.01 -0.58; O -2.17 -0.90 -1.91; O 1.28 -2.05 1.87; O -0.82 1.23 -2.69; O 2.31 2.16 0.77; Si -0.85 1.24 2.99; Si -1.26 2.57 -1.90; Si 3.28 0.85 0.68; Si 2.87 -1.57 -1.30; Si -1.52 -0.15 -3.21"}, "hops": [{"top_eV": 0.45, "neighbours_at_the_top_Å": "O 2.50", "next_site_eV": 0.35, "neighbours_there_Å": "O 2.49, O 2.55", "guest_moves_Å": 2.7, "film's_largest_move_Å": 0.3, "lesser_sites_passed": 3}, {"top_eV": 0.7, "neighbours_at_the_top_Å": "O 2.71, O 2.79", "next_site_eV": 0.0, "neighbours_there_Å": "O 2.26, O 2.29", "guest_moves_Å": 6.7, "film's_largest_move_Å": 0.3, "lesser_sites_passed": 4}, {"top_eV": 0.37, "neighbours_at_the_top_Å": "O 2.33, O 2.75, O 2.78", "next_site_eV": 0.14, "neighbours_there_Å": "O 2.33, O 2.39, O 2.67", "guest_moves_Å": 1.7, "film's_largest_move_Å": 0.2}, {"top_eV": 0.35, "neighbours_at_the_top_Å": "O 2.31, O 2.67, O 2.68, O 2.80", "next_site_eV": 0.03, "neighbours_there_Å": "O 2.27, O 2.29", "guest_moves_Å": 1.8, "film's_largest_move_Å": 0.3}, {"top_eV": 0.63, "neighbours_at_the_top_Å": "O 2.51", "next_site_eV": 0.36, "neighbours_there_Å": "O 2.22, O 2.25", "guest_moves_Å": 2.7, "film's_largest_move_Å": 0.4}], "film's_bonds_changed_at_the_end": "none", "lasting_change_in_the_film_eV": 0.0}}, "cell 4": {"search": "325 pulls and 16 bands met 108 sites and 35 converged saddles, in 8,296 force calls, of which the last 3,789 gained little or nothing.", "barrier_eV": {"r²SCAN": 1.56, "r²SCAN+rVV10": 1.56, "PBEsol": 1.61, "HSE06": 1.41, "DD-PBE0": 1.1}, "r²SCAN": {"lowest_site": {"film's_bonds_changed": {"broken": {"Si–O": 1}}, "neighbours_Å": "O 1.91, O 2.29, O 2.36, O 2.39, Si 2.51", "guest's_Bader_charge_e": 1.36, "cell's_moment_μB": 3.0, "guest's_Hirshfeld_moment_μB": 2.53, "highest_filled_level": {"over_the_film's_valence_edge_eV": 1.5, "share_on_the_guest": 0.66}, "lowest_empty_level": {"over_the_film's_valence_edge_eV": 3.65, "share_on_the_guest": 0.73}, "film's_strain_energy_eV": 6.03, "atoms_within_3.6_Å_of_the_guest_xyz": "O 1.23 1.18 -0.86; O 1.58 -0.41 1.61; O -0.78 -1.14 1.92; O -1.82 0.97 -1.21; Si 0.50 -1.43 -2.00; O -2.53 0.62 1.29; Si 0.54 -0.80 2.84; Si 1.00 2.36 -1.92; Si -2.40 -0.86 1.98; Si -3.15 1.00 -0.18; O 2.07 -1.88 -1.95; O 0.50 -0.61 -3.42; O -0.18 1.91 -2.98; O -0.55 -2.65 -2.32"}, "highest_top": {"distance_from_the_lowest_site_Å": 2.4, "film's_bonds_changed_since_then": {"made": {"Si–O": 1}}, "neighbours_Å": "O 2.15, O 2.20, O 2.31, Si 2.52", "guest's_Bader_charge_e": 1.02, "cell's_moment_μB": 3.0, "guest's_Hirshfeld_moment_μB": 2.85, "highest_filled_level": {"over_the_film's_valence_edge_eV": 2.16, "share_on_the_guest": 0.48}, "lowest_empty_level": {"over_the_film's_valence_edge_eV": 3.5, "share_on_the_guest": 0.63}, "film's_strain_energy_eV": 1.5, "atoms_within_3.6_Å_of_the_guest_xyz": "O 0.20 1.28 1.72; O 0.46 -0.07 -2.15; O 1.98 -1.12 0.40; Si -1.09 0.71 -2.16; O -1.03 2.22 -1.38; O 2.49 1.47 0.51; O -2.26 0.56 1.79; Si 2.99 0.08 -0.17; Si -1.05 1.01 2.74; Si 1.72 1.95 1.86; O -2.41 -0.27 -2.28; O 2.97 0.24 -1.75; Si 1.86 0.43 -2.90"}, "hops": [{"top_eV": 1.56, "neighbours_at_the_top_Å": "O 2.15, O 2.20, O 2.31, Si 2.52", "next_site_eV": 1.12, "neighbours_there_Å": "O 2.15, O 2.36, O 2.38, Si 2.46", "guest_moves_Å": 3.0, "film's_largest_move_Å": 0.9, "lesser_sites_passed": 4}, {"top_eV": 0.4, "neighbours_at_the_top_Å": "O 2.34, O 2.73, O 2.74", "next_site_eV": 0.29, "neighbours_there_Å": "O 2.32, O 2.34, O 2.34", "guest_moves_Å": 4.7, "film's_largest_move_Å": 0.4, "lesser_sites_passed": 4}, {"top_eV": 0.46, "neighbours_at_the_top_Å": "O 2.30, O 2.69", "next_site_eV": 0.08, "neighbours_there_Å": "O 2.18, O 2.18", "guest_moves_Å": 6.1, "film's_largest_move_Å": 0.2, "lesser_sites_passed": 3}], "film's_bonds_changed_at_the_end": {"made": {"Si–O": 1}}, "lasting_change_in_the_film_eV": 0.0}}}, "run_times": ["further relaxations at one charge, in r²SCAN at the searches' cutoff, in our DFT code, 2 runs (109 atoms): 112 to 201 s each on one H100.", "a stretch of the search for hops, in r²SCAN at the searches' cutoff, in our DFT code, 4 runs (109 atoms): 901 to 3,377 s each on one H200.", "bands that could complete a lower chain, in r²SCAN at the searches' cutoff, in our DFT code (109 atoms): 31 s on one H100.", "single points in r²SCAN, with the search for lower states, in our DFT code, 11 runs (108 to 109 atoms): 87 to 355 s each on 8 vCPUs (AMD EPYC).", "single points in r²SCAN, then r²SCAN+rVV10, then PBEsol, with the search for lower states, in our DFT code, 10 runs (109 atoms): 109 to 253 s each on 8 vCPUs (AMD EPYC).", "single points in HSE06, then DD-PBE0, with the search for lower states, in our DFT code, 10 runs (109 atoms): 30 to 47 s each on one H200.", "relaxations of the film with the guest taken out, in r²SCAN at the searches' cutoff, in our DFT code, 4 runs (108 atoms): 62 to 210 s each on 4 vCPUs (AMD EPYC).", "further relaxations at one charge, in r²SCAN at the searches' cutoff, in our DFT code, 2 runs (109 atoms): 124 to 189 s each on one H200."]}